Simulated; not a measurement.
{"formula": "LiTl2RhBr6", "space_group": "P-3m1", "property": "lattice thermal conductivity", "of": {"temperature_K": 600}, "method": {"name": "the phonons' Boltzmann equation by relaxation times, with three-phonon and isotope scattering, and wave-like tunnelling between branches, on forces from r²SCAN+rVV10", "program": "The DFT code and phono3py 4.13, with our own scripts for the force constants", "known_error": "In our tests near 300 K, some in PBEsol, crystals that were too anharmonic for this method or had imaginary modes came out at 0.3 to 4 times the measured value."}, "notes": ["The crystal is taken as perfectly ordered, and any mixing of its elements on one kind of site, as in a solid solution, would usually lower the conductivity, and greatly if their masses differ widely.", "Wavevectors q are in the reciprocal axes of the conventional cell.", "The vibrations are calculated without spin–orbit coupling, which can shift them with such heavy atoms.", "The remaining notes are on the crystal's structure and ground state.", "In our tests on compounds of Rh, Ir, Pd, Pt or Au with oxygen or a halogen, the gap in r²SCAN+rVV10 was typically 30 to 50% narrower than HSE06's, which may itself be too wide.", "With spin–orbit coupling a gap in r²SCAN+rVV10 is usually too narrow, so it needn't be nearer the real one than the gap without."], "caution": "Some of these results are doubtful; see the notes after them.", "values": {"conductivity_W_per_m_K": null}, "structure": {"cell": {"a": 7.174, "c": 6.245}, "sites": [["Li", "1a", 0, 0, 0], ["Tl", "2d", "1/3", "2/3", 0.3038], ["Rh", "1b", 0, 0, 0.5], ["Br", "6i", 0.1641, 0.8359, 0.7296]], "relaxed_in": "r²SCAN+rVV10", "starting_structure": "a calculated one, made by putting other elements into a structure from the Materials Project or the Crystallography Open Database and relaxing it with the learned potential PET-OMat"}, "ground_state": {"method": "r²SCAN+rVV10", "program": "dft", "energy_above_hull_meV_per_atom": 4, "magnetic_order": "none"}, "notes_on_the_results": {"notes": ["The conductivity isn't settled, since the fitted force constants give imaginary phonons, among them a long sound wave of 2i cm⁻¹ at q = (0, 0, 1/9) (in the Brillouin zone of P-3m1), moving the atoms mostly perpendicular to c, with 48% of its kinetic energy on Br, 41% on Tl and 10% on Rh, which may be the fit's error or a real instability.", "With the imaginary modes simply left out, phono3py gives 0.26 W/(m K) at 600 K, as a mean over directions, with principal values from 0.22 to 0.34. That is by relaxation times and tunnelling, and without four-phonon scattering. It may be far off, and counts as no value. In our test in DFT, five real crystals with modes of up to 110i cm⁻¹ came out at 0.3 to 1.9 times their measured conductivities.", "In its harmonic spectrum, by frozen waves, a mode at Γ or on the zone's boundary is too soft, beside the calculation's noise, to be sure of its frequency or that it's real."]}, "run_times": {"this_property": ["Drawing of randomly displaced supercells: 2 s on 4 vCPUs (AMD EPYC).", "r²SCAN+rVV10 single point, 100 runs: from 4 s (30 atoms, 2×2×2 k-mesh) to 70 s (50 atoms, 9 k-points) on 16 vCPUs, summing to 24 min.", "r²SCAN DFPT permittivity and Born charges with their ground state (10 atoms, 80 k-points, further k-points of its own for the field's response): 11 s on 16 vCPUs (Intel Xeon).", "phono3py, harmonic phonons, after a fit of force constants to given forces (10 atoms, 891 q-points): 21 s on 16 vCPUs (AMD EPYC).", "phono3py, phonon Boltzmann transport by relaxation times with three-phonon scattering, after a fit of force constants to given forces (10 atoms, 891 q-points): 98 s on 16 vCPUs (AMD EPYC).", "Together these used 6.9 vCPU-hours."]}}